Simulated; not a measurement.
{"formula": "C10H12N2O4Zn", "space_group": "P2/c", "property": "Seebeck coefficient against doping and temperature", "of": {"carriers": "holes"}, "method": {"name": "Boltzmann equation at a constant relaxation time, on HSE06's bands with spin–orbit coupling, as our own script fitted them to its levels and r²SCAN's", "program": "The DFT code and BoltzTraP2 26.3.1", "known_error": "In our only tests with gaps over 1 eV in r²SCAN, on three oxides and TiCoSb, whose gaps reach 2.2 eV, it fell short of all 14 measured coefficients, typically by a third."}, "notes": ["BoltzTraP2 interpolated the bands from 106 k-points that symmetry leaves distinct, and misses further points near the edges by about 2 meV.", "Each mass is that of one parabolic band with as many holes and the same conductivity or Seebeck coefficient.", "The values without an axis are for grains of all orientations side by side. In so low a symmetry the axes are the conductivity's principal ones, which are found anew at each doping and temperature.", "While one sign of carrier conducts, the coefficient depends on how the relaxation time changes with energy, and not on its length. The second set of values has scattering in proportion to the density of states, which in doped crystals missed measurements by more, nearly always falling short, and sometimes had the wrong sign.", "Doping only moves the Fermi level in the static crystal's bands, which is crude at 10²¹ per cm³. Phonon drag and polarons are left out, and whether the crystal can be so doped or so heated isn't calculated.", "The remaining notes are on the crystal's structure and ground state.", "The gap in r²SCAN+rVV10 is typically 20 to 30% too narrow, by our tests."], "caution": "Some of these results are doubtful; see the notes after them.", "values": {"seebeck_coefficient_microvolt_per_K": null}, "structure": {"cell": {"a": 5.545, "b": 7.085, "c": 13.309, "beta": 105.16}, "sites": [["N", "4g", 0.1934, 0.0754, 0.3421], ["H", "4g", 0.1329, 0.0832, 0.408], ["H", "4g", 0.1735, 0.3777, 0.3307], ["H", "4g", 0.1654, 0.394, 0.0783], ["H", "4g", 0.2583, 0.2571, 0.2291], ["H", "4g", 0.3818, 0.0514, 0.3649], ["H", "4g", 0.3541, 0.1696, 0.9788], ["Zn", "2e", 0, 0.8673, 0.25], ["C", "4g", 0.1359, 0.2522, 0.2813], ["C", "4g", 0.2804, 0.239, 0.6182], ["C", "4g", 0.313, 0.4391, 0.0443], ["C", "4g", 0.3958, 0.3744, 0.5581], ["C", "4g", 0.4164, 0.3147, 0.9868], ["O", "4g", 0.1692, 0.3128, 0.6815], ["O", "4g", 0.2932, 0.0654, 0.6034]], "relaxed_in": "r²SCAN+rVV10", "starting_structure": "a measured one from the Crystallography Open Database"}, "ground_state": {"method": "r²SCAN+rVV10", "program": "dft", "energy_above_hull_meV_per_atom": 122, "magnetic_order": "none"}, "notes_on_the_results": {"notes": ["The fit to HSE06's levels misses by more than our check allows. So the figures are only a guide, and aren't counted as this crystal's values.", "The bands are r²SCAN's, corrected by a fit to HSE06's own levels at 60 k-points. Near the edges the fit misses a point that is left out of it by about 30 meV, on average.", "The bands have a gap of 4.66 eV, against a gap of 3.70 eV in r²SCAN with spin–orbit coupling.", "Within 0.3 eV of their top, the valence bands have maxima at the zone-boundary point k = (0.5, 0.5, 0) (one valley), at Γ (one valley, 0.02 eV lower), at a point near k = (0.43, 0, −0.21) (2 valleys, 0.07 eV lower), at the zone-boundary point k = (0.5, 0, 0) (one valley, 0.09 eV lower) and further off at other points. Here k is in the reciprocal axes of the conventional cell. Near the valence band's top the fit misses one of HSE06's own levels by 207 meV, so a valley there may be only the fit's, and the holes' masses and coefficients may be well off. Valleys with a barrier of under 15 meV between them count as one.", "The highest power factor is sought among the dopings of 10¹⁷ to 10²¹ per cm³ that give the coefficient the carriers' own sign, and leave the Fermi level within 0.5 eV of the gap. At 600 and 900 K it is still rising at one of those limits."]}, "run_times": {"this_property": ["r²SCAN single point, 2 runs (58 atoms): 7 s (24 k-points) and 16 s (84 k-points) on 16 vCPUs (AMD EPYC).", "r²SCAN single point with band energies, 2 runs (58 atoms, 24 k-points): 13 s (bands at 36 k-points) and 16 s (bands at 61 k-points) on 16 vCPUs (AMD EPYC).", "r²SCAN+SOC single point with band energies, 5 runs (58 atoms, 24 k-points): from 16 s (bands at 6 k-points) to 80 s (bands at 65 k-points) on 16 vCPUs, summing to 4.2 min.", "Gaussian-process model of a hybrid's correction to the bands, 5 runs: 1 to 2 s each on 4 vCPUs (Intel Xeon), summing to 8 s.", "HSE06+SOC single point with band energies, 9 runs (58 atoms, 12 k-points, bands at 6 k-points, light settings): 1.8 to 5.9 min each on 32 vCPUs (Intel Xeon), summing to 25 min.", "BoltzTraP2, band interpolation and Boltzmann transport (58 atoms, 20 bands, 106 irreducible k-points): 4 s on 4 vCPUs (Intel Xeon).", "BoltzTraP2, band interpolation and search for valleys (58 atoms, 20 bands, 106 irreducible k-points): 2 s on 4 vCPUs (Intel Xeon).", "Together these used 14 vCPU-hours."]}}